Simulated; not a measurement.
{"formula": "La2Mg4RuPt", "space_group": "Amm2", "property": "relaxed structure and formation energy", "method": {"name": "r²SCAN", "program": "dft", "known_error": "On alloys and other crystals with few anions or none in our tests, it missed measured formation enthalpies by 0.05 eV per atom and volumes by 1.5% on average. Its competing phases and elements may have used any of our builds. Put on one zero, their energies agreed within 0.13 meV per atom in nine of ten, but about one magnetic run in fifty ended in another state."}, "notes": ["The values with spin–orbit coupling rest on a further run, with no atom moved. All the others leave it out.", "The hull is built from a list of measured and predicted phases of these elements, in the same method. Most of those were relaxed by a learned potential and then loosely by DFT, which in a few left the potential's cell as it was.", "In our tests the cohesive energies of 22 transition metals missed by 0.4 eV per atom on average, and a compound carries its elements' errors in proportion.", "The states at the Fermi level are averaged over about 0.1 eV.", "A label such as La1 counts that element's sites, in the structure's order.", "Our list of phases has no other structure of this formula, so none was compared."], "caution": "Some of these results are doubtful; see the notes after them.", "structure": {"cell": {"a": 8.119, "b": 4.46, "c": 10.342}, "sites": [["La", "2a", 0, 0, 0], ["La", "2b", 0.5, 0, 0.1029], ["Mg", "4c", 0.1953, 0, 0.7019], ["Mg", "4c", 0.3015, 0, 0.383], ["Ru", "2a", 0, 0, 0.2312], ["Pt", "2b", 0.5, 0, 0.8222]], "relaxed_in": "r²SCAN", "before_relaxation": {"source": "a calculated one from the Open Quantum Materials Database", "space_group": "Amm2", "cell": {"a": 8.448, "b": 4.26, "c": 10.333}, "sites": [["La", "2a", 0, 0, 0], ["La", "2b", 0.5, 0, 0.1238], ["Mg", "4c", 0.1929, 0, 0.7168], ["Mg", "4c", 0.3029, 0, 0.4064], ["Ru", "2a", 0, 0, 0.2865], ["Pt", "2b", 0.5, 0, 0.8351]]}}, "values": {"formation_energy_eV_per_atom": -0.464, "energy_above_hull_meV_per_atom": 18, "cohesive_energy_eV_per_atom": 3.8, "band_gap_eV": 0.0, "states_at_fermi_level_per_eV_per_atom": 0.64, "unenhanced_sommerfeld_coefficient_mJ_per_K2_per_mol_of_atoms": 1.5, "density_g_per_cm3": 5.95, "volume_Å3_per_atom": 23.4, "magnetic_order": "none", "formation_energy_with_spin_orbit_eV_per_atom": -0.456, "band_gap_with_spin_orbit_eV": 0.0, "states_at_fermi_level_with_spin_orbit_per_eV_per_atom": 0.65, "dimensions_of_bonding": 3, "is_polar": true, "nearest_neighbours_Å": {"La–Ru": 2.39, "Mg–Ru": 2.75, "Mg–Pt": 2.77, "La–Pt": 2.9}, "neighbours": {"La1": "3 Ru (1 at 2.39 and 2 at 3.56 Å) and 10 Mg (4 at 3.44, 2 at 3.47 and 4 at 3.53 Å)", "La2": "3 Pt (1 at 2.90 and 2 at 3.18 Å) and 10 Mg (2 at 3.32, 4 at 3.48 and 4 at 3.57 Å)", "Mg1": "2 Ru at 2.75 Å, 1 Pt at 2.77 Å, 4 Mg (2 at 3.04, 1 at 3.17 and 1 at 3.41 Å) and 5 La (2 at 3.44, 1 at 3.47 and 2 at 3.48 Å)", "Mg2": "2 Pt at 2.82 Å, 1 Ru at 2.91 Å, 4 Mg (2 at 3.04, 1 at 3.22 and 1 at 3.41 Å) and 5 La (1 at 3.32, 2 at 3.53 and 2 at 3.57 Å)", "Ru": "3 La (1 at 2.39 and 2 at 3.56 Å) and 6 Mg (4 at 2.75 and 2 at 2.91 Å)", "Pt": "6 Mg (2 at 2.77 and 4 at 2.82 Å) and 3 La (1 at 2.90 and 2 at 3.18 Å)"}, "lowest_mixture_of_other_formulas": [{"formula": "LaMg2Pt", "space_group": "Cmcm", "share_of_atoms": 0.5, "formation_energy_eV_per_atom": -0.753, "structure_is_by_analogy": true}, {"formula": "LaMg2Ru", "space_group": "Pnma", "share_of_atoms": 0.5, "formation_energy_eV_per_atom": -0.213, "structure_is_by_analogy": true}], "energy_above_that_mixture_meV_per_atom": 18}, "notes_on_the_results": {"notes": ["DFT reaches this structure both by itself and after a learned potential has taken the relaxation's first steps. No distortion of lower symmetry was looked for, except any that an order of spins or orbitals brings, so the crystal may be unstable against one.", "The crystal's relaxation moved far from the starting structure.", "The formation energy is relative to double hcp La, hcp Mg, hcp Ru and fcc Pt.", "No lower state came from starting with parallel spins."]}, "run_times": {"relaxation_and_ground_state": ["The learned potential PET-MAD, first guess at the structure, which DFT may not use (8 atoms): 13 s on 4 vCPUs (Intel Xeon).", "r²SCAN single point, 6 runs (8 atoms): from 15 s (240 k-points, light settings) to 32 s (240 k-points, spin-polarised, light settings) on 4 vCPUs (AMD EPYC), summing to 2.5 min.", "r²SCAN relaxation, 2 runs (8 atoms): 15 s (240 k-points, 5 steps) and 17 s (480 k-points, 4 steps) on 16 vCPUs (AMD EPYC).", "r²SCAN relaxation (8 atoms, 80 k-points, 10 steps): 38 s on 4 vCPUs (AMD EPYC).", "r²SCAN single point with band energies (8 atoms, 240 k-points, bands at 222 k-points): 17 s on 16 vCPUs (AMD EPYC).", "r²SCAN single point with density of states (8 atoms, 108 k-points, 864-point k-mesh for the density of states): 31 s on 4 vCPUs (AMD EPYC).", "r²SCAN+SOC single point with density of states (8 atoms, 108 k-points, 864-point k-mesh for the density of states): 31 s on 16 vCPUs (AMD EPYC).", "Together these used 37 vCPU-minutes."]}}